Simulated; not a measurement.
{"property": "XPS core-level shifts at a defect", "host": "β-Si₃N₄", "formula": "Si3N4", "space_group": "P6_3/m", "defect": "Ge on a site of N", "symbol": "Ge_N(-1)", "charge": -1, "series": ["Core-level shifts of Ge in β-Si₃N₄", "Core-level shifts of the host's atoms around a guest on a site of N in β-Si₃N₄"], "method": "Every value is calculated by DFT, and not measured, in the plane-wave PAW program VASP 6.6.1. The cell has 168 sites, on a lattice from r²SCAN in our DFT code, with one mean-value k-point, a cutoff of 410 eV, a finer grid for the density than usual and the PAW files Ge_d_GW, N and Si_GW. The start is the lowest state of this charge in an earlier search of many sites, shapes and spins, in r²SCAN and HSE06. Its relaxation is in the meta-GGA r²SCAN, as a closed shell. That state's bonds, charges and core levels are used to choose at most three atoms, within 5.5 Å of the defect. On that structure, r²SCAN, the screened hybrid HSE06 and the GGA PBEsol give each one's binding energy as the difference of two total energies (ΔSCF), without and with a whole core hole. Its electron leaves the cell, the valence electrons relax, and the atoms and the other core electrons are held. The hole has no spin, and there is no spin–orbit coupling. Such an energy holds a constant of the PAW file, so only its shift is given, from a reference in the same supercell. Our own code aligns each cell with the perfect one by its far atoms' core levels, and takes out the potential of a charged defect's images, as Kumagai and Oba's point charges (Phys. Rev. B 89, 195205) in the crystal's calculated static permittivity. Bader charges are from critic2, with the smooth valence density summed in the whole density's basins, so they can differ from all-electron ones. The warm-ups start from neutral atoms' density, which in a charged cell draws a harmless warning from VASP's mixer (BRMIX).", "definitions": "A positive shift is to a higher binding energy. It's that between two peaks of one sample, with one Fermi level, in the limit of few defects. A defect that moves the Fermi level also moves all the peaks together, which isn't counted. A charged defect's own potential is counted, with no screening by free carriers or by a nearby defect of the other sign. The initial-state part is from the Kohn–Sham core level in the ground state, and the screening part is the rest, which is negative where the electrons screen the hole better than at the reference. The final state is the one that an SCF with a closed shell reached, and there are no satellites, widths or intensities. Few atoms lie beside a dilute defect, so a shift doesn't show that its peak could be seen. A small v is a vacancy.", "lab_check": "This method missed its lab check, whose mark was a mean miss of 25%. On 36 shifts of a host's atom with one or two known bonds changed, r²SCAN's mean miss was 0.63 eV, or 56% of the measured shifts' mean size (59% in HSE06 and 52% in PBEsol). Of the 34 that were measured at 0.3 eV or more, it gave 33 the right sign and 1 almost no shift, but it gave the smaller shift of Si–H in silicon the wrong sign. All are lines of O, C, Si, Ge or As, so no metal's line was checked, and none was measured at a lone defect in a bulk crystal. They are of the same bond at a surface, at an interface or in a film, where its strain, screening and charge differ. Our shift was too large in 13 of the 14 where our defect was charged (mostly O–H), and too small in 15 of the 22 where it was neutral. On 6 shifts between two forms of a guest, mostly in heavily doped or implanted samples, r²SCAN's mean miss was 2.55 eV (89%), with every sign right. Most of that miss is from two shifts in SiO₂ between forms of opposite charge, which it made about 2.5 times too large.", "known_error": "In our tests in r²SCAN, a cell about twice as large moved 35 shifts at 16 charged defects by a mean 0.02 eV (1.5% of their mean size) and at most 0.08, and 12 shifts at 6 neutral ones by a mean 0.04 eV (6%) and at most 0.15, at a deep defect in silicon. A cutoff of 600 eV with harder PAW files for the light elements moved 20 shifts by a mean 0.01 eV (0.7%). Like atoms' core levels in the perfect cells differ by up to 0.04 eV, and mostly by under 0.01, so a shift of under 0.1 eV means little. Searching 47 defects again, with three times the random moves, found a state that was over 0.1 eV lower at 5 of their 154 stable charges (3%), all in oxides.", "notes": ["In our tests on a few gas molecules, the frozen core of this PAW file for Si made Si 2p shifts about 10% larger than all-electron ΔSCF's in PySCF with bonds to F or Cl, and about 20% with bonds to O."], "lines": [{"line": "Ge 2p", "atom": "Ge1", "which": "the defect's own Ge", "neighbours_in_r²SCAN": "3 Si at 2.16 to 2.21 Å", "Bader_charge_in_r²SCAN_e": -0.69, "against": "the line of Ge_Si(0) in the same crystal", "shift_eV": {"r²SCAN": -4.39, "HSE06": -4.43, "PBEsol": -4.08}, "agreement_between_methods": "The three methods agree on the sign. They span 0.35 eV, or 8% of their mean size.", "parts_in_r²SCAN_eV": {"initial_state": -3.52, "screening": -0.87}, "alignment_and_images_included_in_r²SCAN_eV": -0.35, "reference_sites_in_r²SCAN": [{"neighbours": "4 N at 1.82 Å", "Bader_charge_e": 2.19}]}, {"line": "Si 2p", "atom": "Si3", "which": "the Si whose bonds the defect changes most, or one of several such, which is on or near a site of its own, 1.8 Å from the nearest part of the defect", "neighbours_in_r²SCAN": "3 N at 1.75 to 1.77 Å and 1 Ge at 2.21 Å", "Bader_charge_in_r²SCAN_e": 2.29, "against": "the line of Si in the perfect crystal", "shift_eV": {"r²SCAN": -1.86, "HSE06": -1.85, "PBEsol": -1.74}, "agreement_between_methods": "The three methods agree on the sign. They span 0.12 eV, or 7% of their mean size.", "parts_in_r²SCAN_eV": {"initial_state": -1.38, "screening": -0.48}, "alignment_and_images_included_in_r²SCAN_eV": -0.35, "reference_sites_in_r²SCAN": [{"neighbours": "4 N at 1.73 to 1.74 Å", "Bader_charge_e": 3.11}]}, {"line": "N 1s", "atom": "N7", "which": "of the N at and around the defect, the one with the largest initial-state shift, which is on or near a site of its own, 2.8 Å from the nearest part of the defect", "neighbours_in_r²SCAN": "3 Si at 1.69 to 1.77 Å", "Bader_charge_in_r²SCAN_e": -2.33, "against": "the line of N on the same kind of site in the perfect crystal", "shift_eV": {"r²SCAN": -1.11, "HSE06": -1.09, "PBEsol": -1.05}, "shift_from_the_mean_line_of_all_its_sites_eV": {"r²SCAN": -1.01, "HSE06": -0.99, "PBEsol": -0.95}, "agreement_between_methods": "The three methods agree on the sign. They span 0.06 eV, or 6% of their mean size.", "parts_in_r²SCAN_eV": {"initial_state": -0.93, "screening": -0.18}, "alignment_and_images_included_in_r²SCAN_eV": -0.34, "reference_sites_in_r²SCAN": [{"is_this_atom's": true, "share": 0.75, "neighbours": "3 Si at 1.73 to 1.74 Å", "Bader_charge_e": -2.33, "shift_from_the_mean_eV": 0.1}, {"share": 0.25, "neighbours": "3 Si at 1.73 Å", "Bader_charge_e": -2.33, "shift_from_the_mean_eV": -0.3}]}], "structure_in_r²SCAN": {"shape": "One Ge lies between the sites, with 3 Si at 2.16 to 2.21 Å. A 3-fold site of N is empty, 1.15 Å from the Ge. The empty site of N is of kind 1 of 2, which has 3 Si at 1.73 to 1.74 Å in the perfect crystal.", "largest_force_eV_per_Å": 0.03, "triplet_above_the_closed_shell_at_this_structure_and_k_point_eV": 3.6, "nearest_and_most_shifted_atoms": {"columns": "atom, x, y and z (Å from the defect's middle), Bader charge (e), and initial-state shift (eV; Ge 2p, N 1s and Si 2p) from its own site in the perfect crystal, or for one of the defect's own atoms from its reference", "rows": ["Ge1 0.574 -0.060 0.001 -0.69 -3.52", "Si2 -0.538 1.063 -1.542 +2.29 -1.38", "Si3 -0.538 1.063 1.545 +2.29 -1.38", "Si4 -0.401 -1.990 -0.001 +2.43 -1.19", "Si5 1.552 2.572 0.000 +3.08 -0.33", "N6 0.738 2.294 1.540 -2.33 -0.93", "N7 0.737 2.294 -1.539 -2.33 -0.93", "N8 0.379 -2.438 1.547 -2.33 -0.71", "N9 0.377 -2.439 -1.550 -2.33 -0.70", "N10 -1.982 2.057 -1.489 -2.33 -0.43", "N11 -1.983 2.057 1.491 -2.33 -0.43", "N12 -2.050 -2.447 -0.006 -2.35 -0.40", "N13 -0.545 0.050 -2.990 -2.34 -0.55", "N14 -0.543 0.052 2.993 -2.34 -0.56", "Si15 -3.360 -1.328 -0.003 +3.11 -0.27", "N16 -3.371 -0.362 1.441 -2.34 -0.26", "Si17 1.614 2.609 2.952 +3.11 -0.64"]}, "references": {"Ge_Si(0)": "One Ge lies on a 4-fold site of Si, with 4 N at 1.82 Å."}, "primitive_cell_Å": ["0.0000 0.0000 -2.9061", "3.8027 -6.5865 0.0000", "-7.6055 0.0000 0.0000"], "supercell_matrix": [[0, 2, 1], [0, 1, -1], [-4, -1, 0]], "nearest_image_Å": 13.2}, "run_times": ["r²SCAN relaxation in VASP, with core levels and a triplet's single point, 2 runs (168 atoms): 635 to 1,765 s each on 16 vCPUs (AMD EPYC).", "r²SCAN relaxation of the perfect cell in VASP, with core levels (168 atoms): 312 s on 16 vCPUs (AMD EPYC).", "r²SCAN single point in VASP, and its Bader charges in critic2, 3 runs (168 atoms): 423 to 447 s each on 16 vCPUs (AMD EPYC).", "r²SCAN single points without a core hole and with each, in VASP, from a semilocal warm-up, 4 runs (168 atoms): 261 to 1,279 s each on 16 vCPUs (AMD EPYC, Intel Xeon).", "HSE06 single point without a core hole, in VASP, from a semilocal warm-up, 3 runs (168 atoms): 697 to 884 s each on 16 vCPUs (AMD EPYC, Intel Xeon).", "HSE06 single point with a core hole, in VASP, from a semilocal warm-up, 7 runs (168 atoms): 630 to 1,335 s each on 16 vCPUs (AMD EPYC, Intel Xeon).", "PBEsol single points without a core hole and with each, in VASP, from a semilocal warm-up, 4 runs (168 atoms): 326 to 761 s each on 16 vCPUs (AMD EPYC).", "PBEsol single point without a core hole, in VASP, from a semilocal warm-up (168 atoms): 283 s on 16 vCPUs (AMD EPYC)."]}